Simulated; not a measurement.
{"formula": "U2Co3BeSi4", "space_group": "P-4m2", "property": "electric field gradients and quadrupole couplings", "method": {"name": "r²SCAN", "program": "dft", "known_error": "In our tests on 74 crystals, none a known magnet or with a U, 83 quadrupole couplings lay typically 10% from the measured ones, but small ones can be far off, and in four salts with nearly degenerate d orbitals Fe's Mössbauer splittings were mostly 1.6 to 3 times too large."}, "notes": ["The gradients are for atoms at rest. Vzz is the tensor's principal value of largest size. A coupling is the size of eQVzz/h, for the isotope's tabulated quadrupole moment Q (Stone, IAEA, INDC(NDS)-0833, 2021). A site's number counts its element's sites in the structure's order.", "Spin–orbit coupling is left out, which can move the gradients at and beside U. In our tests it moved some heavy elements' by next to nothing, and Bi's in Bi₂Se₃ by over half.", "The remaining notes are on the crystal's structure and ground state.", "r²SCAN puts the magnetic metals Cr, Fe and Co too low in energy beside many of their compounds, so one that has been made can seem unstable, most of all where that element is among its competing phases.", "A partly filled 5f shell has several states in r²SCAN, and a calculation can end in one that is up to 0.1 eV per atom above the lowest, with another gap and another ranking of the magnetic orders. In our tests, r²SCAN's volumes for metals with moments on uranium ran from 4% too small to 7% too large.", "DFT can miss strong correlation in the 5f bands of uranium, so the real states at the Fermi level may be quite different.", "r²SCAN can give a metal moments that are too large, or that the real one lacks, and can choose the wrong order."], "caution": "Some of these results are doubtful; see the notes after them.", "structure": {"cell": {"a": 3.904, "c": 9.427}, "sites": [["U", "2g", 0, 0.5, 0.2492], ["Co", "1a", 0, 0, 0], ["Co", "2g", 0, 0.5, 0.6285], ["Be", "1b", 0.5, 0.5, 0], ["Si", "1c", 0.5, 0.5, 0.5], ["Si", "1d", 0, 0, 0.5], ["Si", "2g", 0, 0.5, 0.8689]], "relaxed_in": "r²SCAN", "starting_structure": "a calculated one from the Alexandria database"}, "values": {"sites": {"U": {"Vzz_1e21_V_per_m2": null}, "Co1": {"Vzz_1e21_V_per_m2": -6.18, "asymmetry": 0.18, "Vzz_axis": "along c", "isotope": "59Co", "quadrupole_coupling_size_MHz": 62.7, "highest_NQR_line_MHz": 13.4}, "Co2": {"Vzz_1e21_V_per_m2": -0.84, "asymmetry": 0.27, "isotope": "59Co", "quadrupole_coupling_size_MHz": 8.51, "highest_NQR_line_MHz": 1.81}, "Be": {"Vzz_1e21_V_per_m2": -0.22, "asymmetry": 0.09, "isotope": "9Be", "quadrupole_coupling_size_MHz": 0.279, "highest_NQR_line_MHz": 0.14}, "Si1": {"Vzz_1e21_V_per_m2": -3.22, "asymmetry": 0.03}, "Si2": {"Vzz_1e21_V_per_m2": -3.41, "asymmetry": 0.12}, "Si3": {"Vzz_1e21_V_per_m2": -1.64, "asymmetry": 0.78}}}, "ground_state": {"method": "r²SCAN", "program": "dft", "energy_above_hull_meV_per_atom": 56, "magnetic_order": "antiferromagnetic"}, "notes_on_the_results": {"notes": ["In 10²¹ V/m², Vzz comes out as +21.6 (asymmetry 0.25) at U. That isn't given as a value, since the f shell may be partly filled, and this calculation can't be relied on for which of its orbitals are filled.", "By Löwdin's projections, Co1's d orbitals hold 7.90 electrons, and dxy + dx²−y² − (dxz + dyz)/2 − dz² is −0.08, with z along the axis of Vzz; Co2's d orbitals hold 7.99 electrons, and dxy + dx²−y² − (dxz + dyz)/2 − dz² is +0.01, with z along the axis of Vzz. These counts move charge from anions to cations, so they compare only between sites with like neighbours, and to about 0.03 electron. A positive imbalance makes Vzz more positive, but uneven p orbitals, which aren't counted, often outweigh it.", "At Be, Si1, Si2 and Si3, a coarser mesh of k-points may change the gradient by up to a quarter, or by 0.04 × 10²¹ V/m² where it is small.", "The gradients are those of the magnetic state, whose order, uneven filling of the orbitals or slight distortion can give a site a gradient or an asymmetry that the structure's symmetry forbids. Where it makes a site's atoms differ, the largest is given. Vzz runs from −0.84 to +0.77 at Co2, from +18.0 to +21.6 at U and from −1.64 to +1.52 at Si3. An NQR line leaves out the hyperfine field of that order, which would split it.", "The remaining notes are on the crystal's structure and ground state.", "The ground state's moments on uranium are the spins alone, without the orbital moments that spin–orbit coupling brings. The real moments on uranium, and their order, may be quite different, and in many such metals they vanish.", "In its magnetic order, a distortion strains the crystal by up to 0.5% and shifts atoms by up to 0.04 Å, which is averaged out in the structure that is given."]}, "run_times": {"this_property": ["r²SCAN single point with electric field gradients, 2 runs (20 atoms, spin-polarised): 5.6 min (330 k-points) and 8.6 min (672 k-points) on 16 vCPUs (Intel Xeon).", "r²SCAN single point (20 atoms, 400 k-points, spin-polarised): 7.5 min on 16 vCPUs (Intel Xeon).", "Together these used 5.8 vCPU-hours."]}}